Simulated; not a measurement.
{"formula": "Cu2CdSiSeS3", "space_group": "Cm", "property": "point defect", "of": {"defect": "In on Cd's site"}, "method": {"name": "DD-RSH-CAM supercell at one k-point, with the atoms held where r²SCAN left them after a search in PBEsol, and corrected for its size", "program": "VASP 6.6.1, with our DFT code for the band gap and the permittivities, and pydefect 0.10.1 for the correction", "known_error": "Seventeen donors' levels were 0.19 eV from measured ones on average, but the six deeper than 0.1 eV were 0.4 off and the worst 1.7."}, "notes": ["Charges from +1 to −1 were calculated, in a supercell of 48 atoms whose images lie 10.1 Å apart. There, at one mean-value k-point, away from Γ, VASP relaxed nine defect structures with PBEsol, and then, with r²SCAN, the best at each charge that the defect held. A relaxation stops, often at its first step in the second functional, once it is predicted to gain under 4 meV more in the first or 8 meV in the second, and that gain is counted. One that runs out of steps may have up to 50 meV left. The size correction (after Kumagai and Oba) uses a static permittivity of 9.2 to 10.3 by axis.", "Only the nearest neighbours are listed, so longer bonds may be left out.", "The remaining notes are on the crystal's structure and ground state.", "r²SCAN puts Cu's and Ag's filled d levels too high, so such a compound's gap is typically 0.6 to 1.1 eV too narrow, and can close."], "caution": "Some of these results are doubtful; see the notes after them.", "values": {"host_band_gap_eV": 2.66, "stable_charges": [1, 0, -1], "transition_levels": [{"charges": "+1/0", "above_valence_band_eV": 2.09, "below_conduction_band_eV": 0.58}, {"charges": "0/-1", "above_valence_band_eV": 2.22, "below_conduction_band_eV": 0.44}]}, "structure": {"cell": {"a": 7.823, "b": 7.805, "c": 6.473, "beta": 126.49}, "sites": [["Cu", "4b", 0, 0.2357, 0], ["Cd", "2a", 0.4908, 0, 0.4784], ["Si", "2a", 0.9813, 0, 0.4806], ["Se", "2a", 0.3443, 0, 0.7537], ["S", "2a", 0.8945, 0, 0.7394], ["S", "4b", 0.3595, 0.2823, 0.2265]], "relaxed_in": "r²SCAN", "starting_structure": "a calculated one from the Open Quantum Materials Database"}, "ground_state": {"method": "r²SCAN", "program": "our DFT code", "energy_above_hull_meV_per_atom": 14, "magnetic_order": "none"}, "notes_on_the_results": {"notes": ["VASP then ran DD-RSH-CAM on three of the defect's structures and on the perfect cell, with the atoms held. Those are the states that were stable in r²SCAN or might become so, and the hybrid hasn't tested any other charge. The valence-band top is the perfect cell's highest level, moved by r²SCAN's step from its k-point to the true top, and the gap of 2.7 eV is DD-RSH-CAM's by our DFT code. DD-RSH-CAM's share of exact exchange falls from 100% at short range to 14% at long range, which is the inverse of the crystal's electronic permittivity, and is half way between at 0.4 Å. In our tests DD-RSH-CAM gives Cu₂O its measured gap, but makes those of CuCl, CuBr and CuI 0.5 to 0.8 eV too wide.", "As the Fermi level rises through the gap, the defect's charge goes from +1 to 0, then −1. (+1/0) lies 2.09 eV above the valence-band top and 0.58 eV below the conduction-band bottom. (0/−1) lies 2.22 eV above the valence-band top and 0.44 eV below the conduction-band bottom.", "Counting from the valence-band top, the study from r²SCAN's energies, in HSE06's gap of 2.1 eV, has (+1/0) at 1.65 eV; (0/−1) at 1.85 eV. That puts (+1/0) 0.44 eV and (0/−1) 0.24 eV below HSE06's conduction-band bottom.", "At a charge of +1, it has 3 S at 2.52 to 2.54 Å and 1 Se at 2.61 Å, where Cd had 3 S at 2.56 Å and 1 Se at 2.63 Å. At a charge of 0, with one unpaired electron and 44% of the atoms' spin on one In, it has 3 S at 2.67 Å and 1 Se at 2.73 Å, where Cd had 3 S at 2.56 Å and 1 Se at 2.63 Å. At a charge of −1, it has 3 S at 2.83 Å, 2 Se at 3.00 to 3.56 Å and 2 Cu at 3.26 to 3.31 Å, where Cd had 3 S at 2.56 Å and 1 Se at 2.63 Å, and lies 0.6 Å off the site.", "The charge 0 is stable by only 0.07 eV, which is within this method's error, so it may not be stable at all."]}, "run_times": {"this_property": ["Our DFT code, r²SCAN DFPT permittivity and Born charges with their ground state (8 atoms, 128 k-points, further k-points of its own for the field's response): 59 s on 16 vCPUs (AMD EPYC).", "Our DFT code, RPA@r²SCAN dielectric matrix at one q-point with its ground state (8 atoms, 4 k-points, 663 empty bands, 150 eV screening cutoff): 21 s on 16 vCPUs (AMD EPYC).", "Our DFT code, DD-RSH-CAM single point (8 atoms, 100 k-points): 72 s on 16 vCPUs (AMD EPYC).", "Our DFT code, DD-RSH-CAM's screened stand-in single point with band energies (8 atoms, 100 k-points, bands at 3 k-points): 1.7 min on 16 vCPUs (AMD EPYC).", "Our DFT code, r²SCAN single point (8 atoms, 60 k-points): 7 s on 4 vCPUs (AMD EPYC 9R45).", "Our DFT code, HSE06 single point with band energies (8 atoms, 100 k-points, bands at 3 k-points): 95 s on 16 vCPUs (AMD EPYC).", "Our DFT code, r²SCAN single point with band energies (8 atoms, 128 k-points, bands at 4 k-points): 14 s on 4 vCPUs (AMD EPYC).", "Our DFT code, r²SCAN DFPT Γ-point phonons, permittivity and Born charges with their ground state (8 atoms, 128 k-points, further k-points of its own for the field's response): 3.9 min on 16 vCPUs (Intel Xeon).", "pydefect, finite-size charge corrections, 10 runs: 2 to 3 s each on 4 vCPUs (AMD EPYC), summing to 25 s.", "Its runs, timed or not, include those on the perfect crystal, and the semilocal search for the defect's structures."]}}